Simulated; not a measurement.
{"title": "Si₂H₆(g) → Si₂H₅* + H*, at two bonded surface atoms (bare Si and bare Ge) on otherwise H-covered Si(110)", "sort": "dissociative adsorption", "process": "epitaxy on Si from the vapour, or its doping, pretreatment or contamination", "equation": "Si₂H₆(g) → Si₂H₅* + H*", "surface": "H-covered Si(110): unreconstructed. Each dangling bond bears H, except at the reacting site. The site is two bonded surface atoms (Si and Ge), which are bare. What it costs to uncover a site isn't counted. In the equation, * marks a group on the surface.", "molecules": ["disilane"], "series": [{"series": "dissociative adsorption, as the site's atoms change (reaction: Si₂H₆(g) → Si₂H₅* + H*; crystal: Si; face: (110); cover of the other sites: H; site: two bonded surface atoms)", "what_changes": "the site's atoms", "here": "at two bonded surface atoms (bare Si and bare Ge)"}, {"series": "dissociative adsorption, as the face changes (reaction: Si₂H₆(g) → Si₂H₅* + H*; crystal: Si; cover of the other sites: H; site's atoms: Si and Ge)", "what_changes": "the face", "here": "(110), at two bonded surface atoms (bare Si and bare Ge)"}, {"series": "dissociative adsorption, as the reaction changes (crystal: Si; face: (110); cover of the other sites: H; at two bonded surface atoms (bare Si and bare Ge))", "what_changes": "the reaction", "here": "Si₂H₆(g) → Si₂H₅* + H*"}], "method": {"slab": "The slab has 5 atomic layers, and was built at the bulk's r²SCAN+rVV10 lattice constants. Its lowest layer is held, as is the underside's ending of H. The top's reconstruction and cover were chosen, and weren't tested against others. For this record DFT relaxed all but the 24 held atoms of the slab's 82 (GeSi₅₉H₂₂), in a periodic cell of 11.53 by 10.87 Å at 90° (1.25 nm²) that is 27.5 Å high.", "dft": "Plane-wave PAW DFT in our DFT code, with a cutoff of 510 eV (around which the plane waves fade out), a 2×2 mesh of k-points shifted from Γ by 0.5 and 0.5 of a step, Gaussian smearing of 0.02 eV and a dipole correction. Each gas is one molecule in a box, at the same cutoff. Structures were converged on r²SCAN+rVV10's own forces, to 0.03 eV/Å unless a doubt says otherwise, by our optimiser, in which a learned potential only chooses the next point. Each energy is then a single point with a search for lower electronic states, magnetic ones included. The values in HSE06-D3(BJ), rev-vdW-DF2 and RPBE are such single points on r²SCAN+rVV10's structures, and not those methods' own minima or saddles. RPBE has no dispersion term, so can put a state that dispersion binds, as it does a large adsorbed molecule, far too high.", "search": "Paths were searched with the potential PET-MAD (PET-MAD-S 1.6, learned from r²SCAN without spin), with D3(BJ) added. From 2 choices of reacting atoms it relaxed 107 poses with the bonds half made, tried to climb from 19 of them to saddles, and drove the bonds from 10 other starts, and found 7 paths, repeats included. The choices were of these sorts: Si₂H₅ goes to the Si atom and H to the Ge atom; Si₂H₅ goes to the Ge atom and H to the Si atom. 3 of the lowest paths were then tried in DFT. The record gives one that runs downhill from the gas if there is one, and otherwise the lowest, preferring those without side reactions. Each saddle has a negative curvature in DFT, and was followed down on both sides. A lower path, or another reaction altogether, may exist. Any barrier between the gas and the path's start wasn't searched for in DFT.", "clusters": "A value “on a cluster” is the slab's in HSE06-D3(BJ), plus the named method's less HSE06-D3(BJ)'s on H18GeSi7, which is cut from each structure around the reacting atoms, with H on its 10 cut bonds. A gas is its own cluster. Those runs are our DFT code's, all-electron and scalar-relativistic, with the functionals in x2c-TZVPPall with added diffuse functions, and with no counterpoise correction. CCSD(T) is on restricted Hartree–Fock orbitals, with a frozen core and frozen natural orbitals, in x2c-TZVPPall, and MP2 adds the step to x2c-QZVPPall with diffuse functions, without extrapolating. Whatever the cluster leaves out, such as most of a molecule's binding by dispersion, stays the hybrid's. As a test of the cut, the change from r²SCAN+rVV10 to HSE06-D3(BJ) in the barrier differs by 0.01 eV between cluster and slab, or 3% of that value.", "zero_point_terms": "They are harmonic, from the vibrations of 16 atoms at and around the reacting bonds, with all the others held. Each is for r²SCAN+rVV10's own states, and needn't suit a method whose value is between others.", "warnings": "The optimiser's points go through the program's interface for dynamics, which can warn of a trajectory's energy whenever the search jumps to an unrelated structure. A real change of electronic state at a given structure shows against its single point, and is then listed as a doubt."}, "known_errors": ["This sort of step missed our check against measurements. Against 3 measured activation energies of hydrides' and HCl's sticking on Si(001) and Ge(001), with zero-point terms added and the lowest of our mechanisms for each, r²SCAN+rVV10 was off by 0.33 eV on average (98% of their mean size), and too low in each. On the same structures the error was 0.26 eV (77%) in HSE06-D3(BJ), 0.21 eV (62%) in rev-vdW-DF2, 0.19 eV (57%) in RPBE. An apparent activation energy of sticking is only a rough measure of the saddle's energy from the gas.", "In 94 random steps of this kind, a second search with two to four times the tries found a path more than 0.1 eV lower, or one with no barrier, in 6, where barriers averaged 1.0 eV. Six slower ones hadn't ended, and neither search can find a mechanism that wasn't among its routes.", "On our structures, mostly of non-metals, VASP's single points repeated 133 of r²SCAN+rVV10's barriers to 0.008 eV on average (1% of their mean size), and 159 reaction energies to 0.012 eV (1%). A finer k-mesh moved such values by under 0.01 eV on average (under 1%), and by 0.17 eV at most.", "Energies are electronic ones, extrapolated to no smearing, with no zero-point, thermal or entropy terms and no spin–orbit coupling. They hold for this slab and coverage, and the slab's size wasn't varied for this case."], "reacting_bonds": {"site_and_mechanism": "Si₂H₅ goes to the Ge atom and H to the Si atom", "bonds_to_form": ["Si84–Ge2", "H85–Si5"], "bonds_to_break": ["Si84–H85"]}, "outcome": "One saddle was found on the path.", "values": [{"quantity": "barrier", "definition": "The energy of the saddle less that of the adsorbed complex. The path itself starts 0.04 eV above the latter, and no barrier between those two was calculated.", "eV": {"r²SCAN+rVV10": 0.35, "CCSD(T) on a cluster": 0.45, "HSE06-D3(BJ)": 0.37, "rev-vdW-DF2": 0.43, "RPBE": 0.39, "ωB97M-V on a cluster": 0.49}, "agreement": "The slab's 3 methods with dispersion span 0.08 eV, or 23% of r²SCAN+rVV10's value.", "zero_point_term_to_add_eV": {"r²SCAN+rVV10": 0.0}}, {"quantity": "saddle's energy from the gas", "definition": "The energy of the saddle less that of the reactants apart. It's negative where the saddle lies below the gas's level.", "eV": {"r²SCAN+rVV10": -0.12, "CCSD(T) on a cluster": -0.02, "HSE06-D3(BJ)": -0.24, "rev-vdW-DF2": 0.0, "RPBE": 0.62, "ωB97M-V on a cluster": -0.05}, "agreement": "The slab's 3 methods with dispersion span 0.24 eV, or 200% of r²SCAN+rVV10's value. RPBE, without dispersion, has the opposite sign to r²SCAN+rVV10.", "zero_point_term_to_add_eV": {"r²SCAN+rVV10": 0.02}}, {"quantity": "reverse barrier", "definition": "The energy of the saddle less that of the path's end.", "eV": {"r²SCAN+rVV10": 2.02, "CCSD(T) on a cluster": 2.22, "HSE06-D3(BJ)": 2.05, "rev-vdW-DF2": 1.85, "RPBE": 1.81, "ωB97M-V on a cluster": 2.18}, "agreement": "The slab's 3 methods with dispersion span 0.20 eV, or 10% of r²SCAN+rVV10's value.", "zero_point_term_to_add_eV": {"r²SCAN+rVV10": -0.04}}, {"quantity": "largest rise", "definition": "Each method's own largest rise from one state to a later one, between the reactants and the products, among the states that it calculated. In r²SCAN+rVV10 it's from the adsorbed complex to the saddle.", "eV": {"r²SCAN+rVV10": 0.35, "CCSD(T) on a cluster": 0.45, "HSE06-D3(BJ)": 0.37, "rev-vdW-DF2": 0.43, "RPBE": 0.62, "ωB97M-V on a cluster": 0.49}, "agreement": "The slab's 3 methods with dispersion span 0.08 eV, or 23% of r²SCAN+rVV10's value.", "zero_point_term_to_add_eV": {"r²SCAN+rVV10": 0.0}}, {"quantity": "adsorption energy", "definition": "The energy of the adsorbed complex less that of the reactants apart. It's negative where the gas binds, before it reacts. Only places near the reacting sites were searched.", "eV": {"r²SCAN+rVV10": -0.47, "CCSD(T) on a cluster": -0.47, "HSE06-D3(BJ)": -0.61, "rev-vdW-DF2": -0.43, "RPBE": 0.23, "ωB97M-V on a cluster": -0.54}, "agreement": "The slab's 3 methods with dispersion agree on the sign, and span 0.18 eV, or 38% of r²SCAN+rVV10's value. RPBE, without dispersion, has the opposite sign to r²SCAN+rVV10.", "zero_point_term_to_add_eV": {"r²SCAN+rVV10": 0.03}}, {"quantity": "reaction energy", "definition": "The energy of the path's end less that of the reactants apart. It's negative where the step releases energy. The product is the minimum in which this path ends, and may not be the lowest.", "eV": {"r²SCAN+rVV10": -2.14, "CCSD(T) on a cluster": -2.24, "HSE06-D3(BJ)": -2.29, "rev-vdW-DF2": -1.85, "RPBE": -1.2, "ωB97M-V on a cluster": -2.23}, "agreement": "The slab's 3 methods with dispersion agree on the sign, and span 0.44 eV, or 21% of r²SCAN+rVV10's value. RPBE, without dispersion, has the same sign as r²SCAN+rVV10.", "zero_point_term_to_add_eV": {"r²SCAN+rVV10": 0.07}}, {"quantity": "reaction energy to the lowest product found", "definition": "The same equation's energy, to the lowest product of a separate search over sites and conformers, which a learned potential proposed and DFT relaxed. No path to that product was calculated. This case's series take this value. Its route or site, before it relaxed: Si₂H₅ goes to the Ge atom and H to the Si atom. In it Ge2 is bonded to Si4, Si5, Si84 and Si14; Si5 is bonded to H85, Si3, Si17 and Ge2; Si84 is bonded to H86, H87, Si83 and Ge2; H85 is bonded to Si5.", "eV": {"r²SCAN+rVV10": -2.21, "HSE06-D3(BJ)": -2.37, "rev-vdW-DF2": -1.92, "RPBE": -1.29}, "agreement": "The slab's 3 methods with dispersion agree on the sign, and span 0.45 eV, or 20% of r²SCAN+rVV10's value. RPBE, without dispersion, has the same sign as r²SCAN+rVV10."}], "rate_constants": {"about": "log₁₀ of rates in s⁻¹ over one saddle at one site, by harmonic transition-state theory. Each takes its method's energies, and r²SCAN+rVV10's quantum vibrations of the atoms that the zero-point terms cover, with those under 50 cm⁻¹ raised to that. The spread is that of the methods with dispersion. It isn't the whole error, since tunnelling, other paths, anharmonic motion and the other atoms' entropy are left out. None is given where a barrier is too low for the theory, or from a molecule that the method binds by under 3kT. They haven't been checked against measurements, and aren't rates of growth or etching.", "tables": [{"of": "From the gas over the saddle. It's for a free site and an ideal gas at 1 Torr, and holds while adsorbed molecules mostly desorb again. None is given where they would mostly fill the site.", "rates": [{"celsius": 400, "log10_per_second": {"r²SCAN+rVV10": 1.8, "CCSD(T) on a cluster": 1.1, "HSE06-D3(BJ)": 2.8, "rev-vdW-DF2": 1.0, "RPBE": -3.6, "ωB97M-V on a cluster": 1.3}, "spread_in_decades": 1.8}, {"celsius": 600, "log10_per_second": {"r²SCAN+rVV10": 1.8, "CCSD(T) on a cluster": 1.3, "HSE06-D3(BJ)": 2.5, "rev-vdW-DF2": 1.2, "RPBE": -2.4, "ωB97M-V on a cluster": 1.4}, "spread_in_decades": 1.3}, {"celsius": 800, "log10_per_second": {"r²SCAN+rVV10": 1.9, "CCSD(T) on a cluster": 1.4, "HSE06-D3(BJ)": 2.4, "rev-vdW-DF2": 1.3, "RPBE": -1.6, "ωB97M-V on a cluster": 1.5}, "spread_in_decades": 1.1}, {"celsius": 1000, "log10_per_second": {"r²SCAN+rVV10": 1.9, "CCSD(T) on a cluster": 1.5, "HSE06-D3(BJ)": 2.4, "rev-vdW-DF2": 1.5, "RPBE": -1.0, "ωB97M-V on a cluster": 1.6}, "spread_in_decades": 0.9}]}, {"of": "From the adsorbed complex over the saddle. The molecule can desorb instead, so this doesn't rank gases by how readily they react.", "rates": [{"celsius": 400, "log10_per_second": {"r²SCAN+rVV10": 9.6, "CCSD(T) on a cluster": 8.8, "HSE06-D3(BJ)": 9.4, "rev-vdW-DF2": 9.0, "RPBE": null, "ωB97M-V on a cluster": 8.5}, "spread_in_decades": 1.1}, {"celsius": 600, "log10_per_second": {"r²SCAN+rVV10": 10.2, "CCSD(T) on a cluster": 9.6, "HSE06-D3(BJ)": 10.0, "rev-vdW-DF2": 9.7, "RPBE": null, "ωB97M-V on a cluster": 9.4}, "spread_in_decades": 0.8}, {"celsius": 800, "log10_per_second": {"r²SCAN+rVV10": 10.5, "CCSD(T) on a cluster": 10.1, "HSE06-D3(BJ)": 10.4, "rev-vdW-DF2": 10.2, "RPBE": null, "ωB97M-V on a cluster": 9.9}, "spread_in_decades": 0.6}, {"celsius": 1000, "log10_per_second": {"r²SCAN+rVV10": 10.8, "CCSD(T) on a cluster": 10.4, "HSE06-D3(BJ)": 10.7, "rev-vdW-DF2": 10.5, "RPBE": null, "ωB97M-V on a cluster": 10.2}, "spread_in_decades": 0.6}]}, {"of": "Backwards from the path's end over the saddle.", "rates": [{"celsius": 400, "log10_per_second": {"r²SCAN+rVV10": -1.7, "CCSD(T) on a cluster": -3.2, "HSE06-D3(BJ)": -1.9, "rev-vdW-DF2": -0.4, "RPBE": -0.1, "ωB97M-V on a cluster": -2.9}, "spread_in_decades": 2.8}, {"celsius": 600, "log10_per_second": {"r²SCAN+rVV10": 1.7, "CCSD(T) on a cluster": 0.6, "HSE06-D3(BJ)": 1.6, "rev-vdW-DF2": 2.7, "RPBE": 3.0, "ωB97M-V on a cluster": 0.8}, "spread_in_decades": 2.1}, {"celsius": 800, "log10_per_second": {"r²SCAN+rVV10": 3.9, "CCSD(T) on a cluster": 3.0, "HSE06-D3(BJ)": 3.8, "rev-vdW-DF2": 4.7, "RPBE": 4.9, "ωB97M-V on a cluster": 3.2}, "spread_in_decades": 1.7}, {"celsius": 1000, "log10_per_second": {"r²SCAN+rVV10": 5.4, "CCSD(T) on a cluster": 4.6, "HSE06-D3(BJ)": 5.3, "rev-vdW-DF2": 6.1, "RPBE": 6.2, "ωB97M-V on a cluster": 4.8}, "spread_in_decades": 1.5}]}]}, "notes": ["HSE06-D3(BJ)'s values, and those on a cluster that build on them, are less sure, since the program warned of the adsorbed complex (dispersion reference change)."], "states": {"about": "All of these are r²SCAN+rVV10's, unless a key names another method. An atom's number is its place in the cell, and a bonded neighbour is any atom within about 1.3 times the sum of the covalent radii, which at a saddle can be a mere contact. Energies count from the surface before the step, with any arriving gas far away. An imaginary wavenumber is from DFT's curvature along a direction that the optimiser's model gave, so its size is a lower limit. Stiff vibrations are the harmonic ones above 1300 cm⁻¹, of the atoms around the reacting bonds alone. Bader's charges are left out where their basins were doubtful, and on a slab with covalent bonds between like atoms, where their signs can mislead. Löwdin's are on another scale, and are too positive by the electrons that their orbitals miss, as their mean shows. A slab's gap and edges are those of the whole thin slab at its k-points, surface states and underside included, so they aren't the material's own. Those points omit Γ, so they can overstate even the slab's gap, and serve only to compare states. Where a molecule has no bound empty level, its LUMO is a state of its box. The dipole is the whole cell's, and is positive where its positive end is on top.", "in_order": [{"state": "the surface before the step", "is": "a minimum", "stiff_vibrations_per_cm": [2132, 2157], "bonded_neighbours_Å": {"Ge2": "Si5 2.35, Si4 2.44, Si14 2.51", "Si5": "Si17 2.33, Si3 2.33, Ge2 2.35"}, "loewdin_charges_e": {"Ge2": -0.17, "Si5": 0.23, "mean of all atoms": 0.04}, "gap_eV": {"r²SCAN+rVV10": 1.13, "HSE06-D3(BJ)": 1.54}, "band_edges_from_the_vacuum_eV": {"r²SCAN+rVV10": {"highest_filled": -5.25, "lowest_empty": -4.12}, "HSE06-D3(BJ)": {"highest_filled": -5.45, "lowest_empty": -3.91}}, "dipole_e_Å": -0.06}, {"state": "the arriving gas", "is": "a molecule of Si₂H₆", "lengths_Å": {"Si84–H85": 1.48}, "stiff_vibrations_per_cm": [2209, 2214, 2215, 2216, 2224, 2225], "bonded_neighbours_Å": {"Si84": "H87 1.48, H86 1.48, H85 1.48, Si83 2.34", "H85": "Si84 1.48"}, "loewdin_charges_e": {"Si84": 0.4, "H85": -0.07, "mean of all atoms": 0.05}, "homo_lumo_gap_eV": {"r²SCAN+rVV10": 7.19, "HSE06-D3(BJ)": 7.45}}, {"state": "the adsorbed complex", "is": "a minimum off the path, the lowest that was found with the gas whole, which may lie at another site", "energy_eV": -0.47, "lengths_Å": {"Si84–H85": 1.55, "H85–Si5": 1.84, "Si84–Si5": 3.15}, "stiff_vibrations_per_cm": [1839, 2114, 2141, 2188, 2217, 2240, 2242, 2256], "bonded_neighbours_Å": {"Si5": "H85 1.84, Si17 2.34, Si3 2.35, Ge2 2.38", "Si84": "H87 1.48, H86 1.48, H85 1.55, Si83 2.34", "H85": "Si84 1.55, Si5 1.84"}, "loewdin_charges_e": {"Si5": 0.25, "Si84": 0.47, "H85": -0.09, "mean of all atoms": 0.04}, "gap_eV": {"r²SCAN+rVV10": 1.49, "HSE06-D3(BJ)": 1.91}, "dipole_e_Å": 0.28}, {"state": "the path's start", "is": "a minimum", "energy_eV": -0.43, "lengths_Å": {"Si84–Ge2": 3.57, "H85–Si5": 1.8, "Si84–H85": 1.56}}, {"state": "the saddle", "is": "a saddle", "energy_eV": -0.12, "lengths_Å": {"Si84–Ge2": 2.88, "H85–Si5": 1.57, "Si84–H85": 1.8}, "angles_deg": {"H85–Si84–Ge2": 81, "Si84–H85–Si5": 107}, "imaginary_wavenumber_per_cm": 155, "stiff_vibrations_per_cm": [1825, 2128, 2135, 2138, 2164, 2226, 2232, 2246], "bonded_neighbours_Å": {"Ge2": "Si5 2.40, Si4 2.41, Si14 2.43, Si84 2.88", "Si5": "H85 1.57, Si17 2.35, Si3 2.35, Si84 2.71, Ge2 2.40", "Si84": "H86 1.48, H87 1.50, H85 1.80, Si83 2.34, Si5 2.71, Ge2 2.88", "H85": "Si5 1.57, Si84 1.80"}, "loewdin_charges_e": {"Ge2": -0.28, "Si5": 0.18, "Si84": 0.49, "H85": -0.03, "mean of all atoms": 0.04}, "gap_eV": {"r²SCAN+rVV10": 1.45, "HSE06-D3(BJ)": 1.85}, "dipole_e_Å": 0.12}, {"state": "the path's end", "is": "a minimum", "energy_eV": -2.14, "lengths_Å": {"Si84–Ge2": 2.4, "H85–Si5": 1.5, "Si84–H85": 3.64}, "stiff_vibrations_per_cm": [2146, 2152, 2155, 2163, 2183, 2192, 2215, 2224], "bonded_neighbours_Å": {"Ge2": "Si4 2.38, Si5 2.39, Si14 2.40, Si84 2.40", "Si5": "H85 1.50, Si17 2.34, Si3 2.34, Ge2 2.39", "Si84": "H87 1.49, H86 1.49, Si83 2.34, Ge2 2.40", "H85": "Si5 1.50"}, "loewdin_charges_e": {"Ge2": -0.1, "Si5": 0.17, "Si84": 0.26, "H85": -0.05, "mean of all atoms": 0.04}, "gap_eV": {"r²SCAN+rVV10": 2.04, "HSE06-D3(BJ)": 2.48}, "dipole_e_Å": -0.04}]}, "structures": {"about": "Positions in Å of the reacting groups and the atoms that hold them, with the vacuum along +z. The slab is periodic in its plane, so two bonded atoms may be printed a cell apart. The minima and saddles are r²SCAN+rVV10's.", "the path's start": "Ge2 3.77 1.09 15.28; Si3 7.70 1.33 14.81; Si4 1.96 2.67 14.87; Si5 5.63 2.43 14.62; Si14 3.86 0.05 13.05; Si17 5.75 4.10 12.97; Si83 5.54 1.45 18.55; Si84 5.33 3.50 17.41; H85 6.03 3.50 16.02; H86 3.93 3.89 17.15; H87 6.06 4.62 18.06; H88 6.40 1.71 19.74; H89 4.19 1.06 19.01; H90 6.15 0.39 17.72", "the saddle": "Ge2 3.78 1.18 15.17; Si3 7.68 1.36 14.84; Si4 1.94 2.71 14.87; Si5 5.68 2.57 14.66; Si14 3.85 0.00 13.04; Si17 5.76 4.14 12.92; Si83 4.92 0.52 18.44; Si84 5.12 2.56 17.31; H85 5.74 3.50 15.92; H86 3.95 3.44 17.45; H87 6.32 3.25 17.89; H88 5.38 0.67 19.86; H89 3.49 0.13 18.42; H90 5.75 -0.51 17.78", "the path's end": "Ge2 3.84 1.34 14.96; Si3 7.69 1.37 14.87; Si4 1.90 2.73 14.89; Si5 5.78 2.73 14.87; Si14 3.85 -0.03 13.00; Si17 5.77 4.09 12.96; Si83 3.12 -1.23 18.33; Si84 4.11 0.59 17.22; H85 5.79 3.60 16.09; H86 3.66 1.80 17.98; H87 5.57 0.47 17.45; H88 3.61 -1.13 19.73; H89 1.64 -1.14 18.35; H90 3.53 -2.54 17.78"}, "run_times": ["relaxations with the learned potential PET-MAD and D3(BJ) (82 atoms): 34 s on 8 vCPUs (AMD EPYC).", "r²SCAN+rVV10 relaxation in our DFT code, with the learned potential PET-MAD choosing the steps, 8 runs (82 to 90 atoms): 31 to 93 s each on 16 vCPUs (AMD EPYC, Intel Xeon).", "r²SCAN+rVV10 single point in our DFT code, with a search for lower electronic states, 11 runs (82 to 90 atoms): 55 to 147 s each on 16 vCPUs (AMD EPYC, Intel Xeon).", "search for the step's paths with the learned potential PET-MAD and D3(BJ) (90 atoms): 1,076 s on 16 vCPUs (Intel Xeon).", "r²SCAN+rVV10 relaxation of a molecule in our DFT code, with the learned potential PET-MAD choosing the steps (8 atoms): 16 s on 8 vCPUs (AMD EPYC).", "r²SCAN+rVV10 single point of a molecule in our DFT code, with a search for lower electronic states (8 atoms): 25 s on 8 vCPUs (AMD EPYC).", "r²SCAN+rVV10 search for saddles and their ends in our DFT code, with the learned potential PET-MAD choosing the steps (90 atoms): 581 s on 16 vCPUs (AMD EPYC).", "search for the lowest product with the learned potential PET-MAD and D3(BJ) (90 atoms): 192 s on 16 vCPUs (Intel Xeon).", "rev-vdW-DF2 single point in our DFT code, with a search for lower electronic states, 2 runs (82 to 90 atoms): 74 to 81 s each on 16 vCPUs (AMD EPYC, Intel Xeon).", "RPBE single point in our DFT code, with a search for lower electronic states, 2 runs (82 to 90 atoms): 46 to 47 s each on 16 vCPUs (AMD EPYC, Intel Xeon).", "HSE06-D3(BJ) single point in our DFT code, with a search for lower electronic states (90 atoms): 18 s on one H100.", "ωB97M-V single point in our DFT code, with a search for lower electronic states (90 atoms): 40 s on one H100.", "rev-vdW-DF2 single point of a molecule in our DFT code, with a search for lower electronic states (8 atoms): 11 s on 8 vCPUs (AMD EPYC).", "RPBE single point of a molecule in our DFT code, with a search for lower electronic states (8 atoms): 6 s on 8 vCPUs (AMD EPYC).", "HSE06-D3(BJ) single point of a molecule in our DFT code, with a search for lower electronic states (8 atoms): 13 s on 8 vCPUs (AMD EPYC).", "HSE06-D3(BJ) single point in our DFT code, with a search for lower electronic states (82 atoms): 14 s on one H200.", "rev-vdW-DF2 single points on 3 structures in our DFT code, with a search for lower electronic states (90 atoms): 227 s on 16 vCPUs (Intel Xeon).", "RPBE single points on 3 structures in our DFT code, with a search for lower electronic states (90 atoms): 136 s on 16 vCPUs (AMD EPYC).", "HSE06-D3(BJ) single points on 3 structures in our DFT code, with a search for lower electronic states (90 atoms): 41 s on one H200.", "r²SCAN+rVV10 force constants by finite differences in our DFT code, 4 runs (82 to 90 atoms): 391 to 976 s each on 16 vCPUs (AMD EPYC).", "r²SCAN+rVV10 force constants by finite differences in our DFT code (8 atoms): 80 s on 8 vCPUs (AMD EPYC).", "single points of a molecule or a capped cluster in HSE06-D3(BJ), ωB97M-V, r²SCAN+rVV10, in a triple-zeta basis, in our DFT code, 5 runs (8 to 26 atoms): 5 to 40 s each on 8 vCPUs (AMD EPYC, Intel Xeon).", "CCSD(T) of a molecule or a capped cluster in a triple-zeta basis, with MP2 in a quadruple-zeta one, in our DFT code, 4 runs (18 to 26 atoms): 55 to 345 s each on 16 vCPUs (AMD EPYC).", "CCSD(T) of a molecule or a capped cluster in a triple-zeta basis, with MP2 in a quadruple-zeta one, in our DFT code (8 atoms): 6 s on 8 vCPUs (AMD EPYC)."]}